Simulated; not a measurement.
{"material": "amorphous SiO₂/largely crystalline HfO₂ with an oxide layer of 75% Ce and 25% Lu", "family": "dipole layers between amorphous silica and largely crystalline hafnia", "design": {"dopant": "Lu", "codopant": "Ce", "share": 75}, "added_cations_1e14_per_cm2": {"Ce": 5.44, "Lu": 1.81}, "method": "Learned potentials made this structure. NEP89 quenched the two films, and PET-MAD relaxed them, and then, with every mass set to 25 u, melted the middle of the stack at 5000 K, held it at 3200 K for 4.5 ps, cooled it to 1400 K in 9 ps and then to 100 K, and relaxed it. r²SCAN at 500 eV (PAW, Γ point, dipole correction) then relaxed it for up to 12 steps, towards 0.12 eV/Å. Atoms tagged 0 stayed where the potentials put them, and those tagged 2 moved as one body. The undoped stacks' and crystalline oxides' values were calculated beforehand in the DFT code, with the same PAW files. A threshold shift is the vacuum step of a blank, which is the same stack with a layer of HfO₂, less this stack's.", "check_against_measurements": "This method missed its check: for six elements, differences between mean shifts were 0.32 V off, where 0.25 was allowed and predicting no change gives 0.44. That supports a large change's direction, and not its size. The other quantities are unchecked. No measured shift was compared for Ce. No measured shift was compared for Lu.", "limits": "There is no silicon channel, gate metal or fixed charge, and the layer was put at the interface by hand. The potentials have no explicit long-range electrostatics. PET-MAD's energies favour large dipoles more than r²SCAN's do, so it probably exaggerates differences between layers. The slab's free faces can set its gap. The melt's height is fixed by an assumed volume for each oxide, which the added thickness mostly repeats.", "note": "This is one small glass. Its step scatters from glass to glass by 0.6 to 1.2 V, depending on the layer, so only the mean of many is a prediction. A state's shares are as the DFT code divides it among the atoms, and another division would give other shares.", "zero_of_the_shifts": "The blank only adds HfO₂ to HfO₂, which should shift nothing, yet its vacuum step lies 0.26 ± 0.05 V from that of the stack with no layer, for an unknown cause. So the zero of these shifts is unsure by about that much, and those from the blank were mostly more negative than the measured ones.", "threshold_shift_of_all_cells_V": {"mean": -0.427, "standard_error": 0.062, "cells": 127, "mean_from_the_stack_with_no_layer": -0.159}, "r2SCAN": {"vacuum_step_hafnia_less_silica_eV": -1.687, "slab_gap_eV": 1.354, "highest_filled_state_shares": {"O": 0.9, "Si": 0.02, "Hf": 0.01, "Ce": 0.01, "Lu": 0.05}, "lowest_empty_state_shares": {"O": 0.04, "Si": 0.0, "Hf": 0.0, "Ce": 0.96, "Lu": 0.0}, "threshold_shift_V": 0.411, "largest_force_left_eV_per_angstrom": 0.12, "dopants": {"Ce": {"effective_coordination_number": 4.85, "oxygen_bond_angstrom": 2.224, "share_of_its_oxygens_on_Si": 0.33, "share_of_its_oxygens_on_Hf": 0.58}, "Lu": {"effective_coordination_number": 5.78, "oxygen_bond_angstrom": 2.222, "share_of_its_oxygens_on_Si": 0.62, "share_of_its_oxygens_on_Hf": 0.54}}, "Si_O_Si_bridges": 40, "oxygens_on_one_Si": 16, "O_O_bonds": 0}, "structure_from_the_learned_potentials": {"cell_angstrom": [10.5, 10.5, 30.0], "elements": "O O O O O O Si O Si Si Si O O O O O Si Si Si O O O O O O Si Si Si O O O Si O O O O Si O O O O Si O O O O Si Si O O Si Si O O Si O O O O O Si Si Si Si O O O Si O O O Si O O Hf O O Hf Hf Hf O O O Hf O O O O Hf O O O Hf O O Hf O O O O Hf O Hf O O Hf O O O O O O Hf Hf Hf O Hf Hf O O O Hf Hf O Hf O O O Hf O Hf O O O O O O O O Hf Hf O O Hf Ce O Ce O O O Lu Ce O O Ce O O O O O O O Ce O Ce Lu O", "tags": "01000110010010111010110110011101111010000110111101110000110000011010101022221112112112212212212122211122122221112211111112221112121121212122221111111111111111111111111", "positions_angstrom": [[2.609, 7.785, 8.527], [2.699, 5.586, 15.458], [5.663, 5.964, 8.744], [4.306, 8.141, 6.579], [8.296, 1.01, 6.416], [7.792, 9.329, 12.594], [9.039, 1.549, 12.37], [8.242, 5.737, 7.739], [5.286, 4.387, 8.678], [9.312, 4.439, 11.313], [10.488, 8.053, 6.693], [6.395, 3.799, 7.669], [3.842, 2.574, 12.184], [2.153, 3.563, 5.959], [5.173, 3.754, 10.158], [1.053, 9.732, 9.845], [2.694, 2.087, 13.252], [8.825, 5.439, 6.253], [1.277, 8.16, 9.444], [3.838, 4.085, 8.016], [4.184, 1.4, 9.836], [1.946, 0.76, 12.81], [0.274, 1.742, 6.249], [7.778, 4.654, 10.739], [5.269, 10.113, 12.941], [6.728, 1.001, 6.746], [0.624, 3.317, 6.493], [3.152, 0.789, 15.925], [7.68, 7.1, 10.018], [9.552, 0.64, 11.119], [6.477, 1.127, 8.374], [5.434, 0.456, 9.413], [9.319, 3.123, 12.214], [6.366, 0.02, 10.636], [1.644, 3.31, 13.438], [6.797, 8.0, 7.763], [1.095, 3.413, 9.578], [1.538, 8.068, 6.175], [9.853, 0.628, 8.443], [2.889, 5.972, 6.504], [6.051, 10.086, 6.322], [1.289, 7.559, 12.603], [2.584, 3.67, 10.132], [4.785, 4.361, 5.599], [0.972, 1.859, 9.949], [0.069, 4.385, 10.345], [3.903, 2.826, 10.6], [0.095, 0.528, 9.864], [9.567, 6.902, 5.955], [1.173, 6.108, 13.276], [6.664, 10.409, 12.201], [7.755, 6.208, 11.368], [9.976, 4.324, 5.923], [4.895, 9.647, 8.644], [7.15, 6.618, 8.556], [6.222, 2.207, 5.762], [2.444, 8.487, 13.418], [1.406, 7.47, 10.93], [7.487, 4.775, 5.49], [0.604, 3.731, 8.047], [3.409, 4.463, 6.482], [5.507, 8.925, 7.325], [6.265, 3.812, 6.048], [4.217, 6.117, 15.144], [6.994, 6.758, 12.643], [0.049, 7.833, 8.345], [7.142, 2.827, 15.807], [2.859, 7.511, 6.944], [9.385, 1.674, 17.168], [9.984, 9.557, 6.344], [9.735, 1.182, 13.776], [9.77, 0.587, 6.836], [8.85, 3.542, 22.496], [1.858, 8.793, 22.503], [7.101, 10.206, 22.981], [3.601, 1.147, 24.51], [1.578, 3.37, 16.256], [4.501, 8.763, 14.142], [2.137, 5.982, 19.9], [5.352, 2.294, 24.084], [3.554, 1.621, 17.301], [1.761, 3.877, 18.827], [3.606, 8.838, 24.461], [1.496, 2.755, 20.434], [9.988, 2.697, 19.731], [1.854, 6.071, 22.693], [7.104, 6.397, 24.506], [3.269, 7.635, 20.414], [7.102, 4.956, 22.98], [1.853, 3.543, 22.499], [9.293, 5.927, 12.023], [5.356, 3.54, 22.497], [3.602, 10.206, 22.985], [1.767, 0.895, 19.772], [8.852, 8.791, 22.5], [8.953, 4.561, 20.112], [0.104, 6.397, 24.508], [5.351, 0.819, 22.696], [7.103, 1.148, 24.506], [5.205, 9.778, 18.796], [9.504, 7.086, 17.832], [6.484, 8.726, 15.012], [8.852, 2.294, 24.081], [3.604, 3.589, 24.455], [9.768, 5.098, 18.255], [1.855, 7.542, 24.086], [1.853, 0.821, 22.695], [0.102, 1.149, 24.508], [3.605, 6.395, 24.506], [2.787, 6.129, 18.062], [10.424, 9.788, 20.847], [9.147, 9.545, 15.216], [0.103, 10.208, 22.984], [3.603, 4.956, 22.98], [8.805, 8.604, 20.41], [9.806, 4.352, 15.719], [3.898, 0.857, 19.163], [1.028, 4.667, 14.653], [6.083, 7.41, 19.031], [5.188, 4.256, 18.346], [3.641, 4.966, 20.841], [5.354, 7.543, 24.082], [1.853, 2.294, 24.084], [0.102, 8.839, 24.459], [5.151, 8.536, 20.358], [3.705, 10.092, 20.886], [7.043, 4.682, 20.885], [8.853, 0.818, 22.693], [1.819, 9.278, 20.229], [5.351, 8.791, 22.497], [5.308, 3.682, 20.232], [7.121, 9.645, 20.8], [5.354, 6.068, 22.691], [0.391, 4.931, 20.867], [7.1, 8.84, 24.456], [0.363, 7.421, 16.426], [7.103, 3.59, 24.458], [7.795, 3.486, 18.666], [0.1, 3.59, 24.455], [0.103, 4.958, 22.981], [8.854, 7.543, 24.084], [8.854, 6.07, 22.694], [3.587, 2.496, 20.321], [10.479, 3.37, 17.392], [8.121, 0.911, 15.398], [4.352, 7.467, 16.121], [6.987, 4.527, 16.848], [4.122, 9.971, 15.754], [3.43, 1.846, 14.711], [7.427, 1.32, 12.666], [3.34, 4.15, 17.189], [6.351, 8.579, 17.249], [0.855, 7.657, 19.27], [1.699, 0.045, 15.883], [2.271, 8.075, 16.993], [5.072, 4.888, 15.745], [8.824, 6.684, 19.928], [8.702, 8.907, 18.429], [2.675, 9.548, 18.405], [7.874, 6.788, 16.664], [7.087, 0.302, 17.214], [5.892, 1.778, 19.635], [8.35, 7.894, 14.011], [4.538, 6.769, 13.738], [7.943, 1.299, 18.897], [0.719, 10.124, 14.032], [10.429, 8.387, 13.019]]}, "structure_after_r2SCAN": {"cell_angstrom": [10.5, 10.5, 30.0], "elements": "O O O O O O Si O Si Si Si O O O O O Si Si Si O O O O O O Si Si Si O O O Si O O O O Si O O O O Si O O O O Si Si O O Si Si O O Si O O O O O Si Si Si Si O O O Si O O O Si O O Hf O O Hf Hf Hf O O O Hf O O O O Hf O O O Hf O O Hf O O O O Hf O Hf O O Hf O O O O O O Hf Hf Hf O Hf Hf O O O Hf Hf O Hf O O O Hf O Hf O O O O O O O O Hf Hf O O Hf Ce O Ce O O O Lu Ce O O Ce O O O O O O O Ce O Ce Lu O", "tags": "01000110010010111010110110011101111010000110111101110000110000011010101022221112112112212212212122211122122221112211111112221112121121212122221111111111111111111111111", "positions_angstrom": [[2.609, 7.785, 8.527], [2.637, 5.148, 15.198], [5.663, 5.964, 8.744], [4.306, 8.141, 6.579], [8.296, 1.01, 6.416], [7.823, 9.158, 12.518], [9.006, 1.452, 12.369], [8.242, 5.737, 7.739], [5.286, 4.387, 8.678], [9.228, 4.301, 11.312], [10.488, 8.053, 6.693], [6.395, 3.799, 7.669], [3.846, 2.419, 12.128], [2.153, 3.563, 5.959], [5.154, 3.756, 10.163], [1.016, 9.649, 9.904], [2.686, 1.807, 13.104], [8.825, 5.439, 6.253], [1.273, 8.105, 9.434], [3.838, 4.085, 8.016], [4.174, 1.411, 9.757], [1.985, 0.461, 12.638], [0.274, 1.742, 6.249], [7.731, 4.527, 10.655], [5.292, 9.826, 12.86], [6.728, 1.001, 6.746], [0.624, 3.317, 6.493], [3.148, 0.387, 15.723], [7.695, 7.043, 10.02], [9.554, 0.661, 11.07], [6.477, 1.127, 8.374], [5.426, 0.458, 9.392], [9.184, 3.058, 12.321], [6.358, -0.008, 10.606], [1.566, 2.973, 13.251], [6.797, 8.0, 7.763], [1.097, 3.349, 9.566], [1.538, 8.068, 6.175], [9.853, 0.628, 8.443], [2.889, 5.972, 6.504], [6.051, 10.086, 6.322], [1.272, 7.265, 12.501], [2.565, 3.672, 10.15], [4.785, 4.361, 5.599], [1.074, 1.773, 9.879], [-0.001, 4.194, 10.386], [3.89, 2.806, 10.565], [0.124, 0.488, 9.842], [9.567, 6.902, 5.955], [1.066, 5.801, 13.132], [6.674, 10.216, 12.134], [7.664, 6.061, 11.293], [9.976, 4.324, 5.923], [4.895, 9.647, 8.644], [7.15, 6.618, 8.556], [6.222, 2.207, 5.762], [2.409, 8.154, 13.372], [1.418, 7.282, 10.845], [7.487, 4.775, 5.49], [0.604, 3.731, 8.047], [3.409, 4.463, 6.482], [5.507, 8.925, 7.325], [6.265, 3.812, 6.048], [4.14, 5.693, 14.857], [6.862, 6.59, 12.548], [0.049, 7.833, 8.345], [7.008, 2.357, 15.602], [2.859, 7.511, 6.944], [9.287, 1.233, 16.919], [9.984, 9.557, 6.344], [9.728, 0.982, 13.73], [9.77, 0.587, 6.836], [8.733, 2.96, 22.261], [1.74, 8.21, 22.268], [6.984, 9.624, 22.746], [3.484, 0.564, 24.275], [1.443, 2.972, 16.02], [4.52, 8.366, 13.941], [2.021, 5.462, 19.59], [5.235, 1.711, 23.849], [3.51, 1.198, 17.114], [1.736, 3.381, 18.588], [3.489, 8.256, 24.226], [1.439, 2.258, 20.192], [9.912, 2.223, 19.464], [1.737, 5.489, 22.458], [6.986, 5.815, 24.271], [3.145, 7.116, 20.127], [6.985, 4.374, 22.745], [1.736, 2.961, 22.264], [9.174, 5.792, 12.017], [5.239, 2.958, 22.262], [3.485, 9.623, 22.75], [1.672, 0.394, 19.527], [8.735, 8.208, 22.265], [8.881, 4.127, 19.876], [-0.013, 5.815, 24.273], [5.234, 0.237, 22.461], [6.986, 0.566, 24.271], [5.116, 9.282, 18.577], [9.49, 6.633, 17.614], [6.483, 8.333, 14.86], [8.735, 1.712, 23.846], [3.487, 3.006, 24.22], [9.88, 4.713, 18.106], [1.738, 6.96, 23.851], [1.736, 0.238, 22.46], [-0.015, 0.566, 24.273], [3.488, 5.813, 24.271], [2.713, 5.657, 17.767], [10.312, 9.255, 20.607], [9.176, 9.202, 15.059], [-0.014, 9.625, 22.749], [3.486, 4.374, 22.745], [8.673, 8.113, 20.186], [9.66, 3.974, 15.552], [3.813, 0.347, 18.946], [0.9, 4.3, 14.463], [5.969, 6.895, 18.804], [5.12, 3.769, 18.095], [3.498, 4.439, 20.584], [5.236, 6.961, 23.847], [1.736, 1.711, 23.849], [-0.015, 8.256, 24.224], [5.027, 8.014, 20.127], [3.59, 9.559, 20.647], [6.95, 4.117, 20.632], [8.736, 0.235, 22.458], [1.708, 8.771, 19.976], [5.234, 8.209, 22.262], [5.181, 3.212, 19.998], [6.986, 9.108, 20.58], [5.236, 5.486, 22.456], [0.31, 4.398, 20.641], [6.983, 8.257, 24.221], [0.294, 6.96, 16.145], [6.986, 3.008, 24.223], [7.844, 3.126, 18.318], [-0.017, 3.008, 24.22], [-0.014, 4.376, 22.746], [8.736, 6.961, 23.85], [8.737, 5.488, 22.459], [3.52, 1.957, 20.124], [10.368, 2.949, 17.182], [7.996, 0.474, 15.183], [4.304, 7.046, 15.838], [6.902, 4.113, 16.573], [4.129, 9.588, 15.537], [3.396, 1.533, 14.578], [7.407, 1.13, 12.672], [3.283, 3.666, 16.9], [6.313, 8.119, 17.065], [0.759, 7.17, 18.973], [1.696, -0.347, 15.694], [2.217, 7.622, 16.703], [5.026, 4.485, 15.454], [8.71, 6.202, 19.706], [8.619, 8.427, 18.201], [2.596, 9.068, 18.156], [7.824, 6.326, 16.478], [7.032, -0.162, 17.054], [5.865, 1.348, 19.365], [8.405, 7.575, 13.845], [4.434, 6.374, 13.457], [7.904, 0.893, 18.655], [0.694, 9.874, 13.853], [10.423, 8.132, 12.859]]}, "run_times": ["melt and quench of 2 cells with the learned potential PET-MAD, 64 runs (167 atoms): 2,022 to 11,481 s each on 4 vCPUs (AMD EPYC, Intel Xeon).", "r²SCAN relaxation, 128 runs (167 atoms): 419 to 11,751 s each on 16 vCPUs (AMD EPYC, Intel Xeon).", "HSE06 single point, 4 runs (167 atoms): 603 to 1,278 s each on 16 vCPUs (AMD EPYC, Intel Xeon)."]}